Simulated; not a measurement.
{"formula": "Y4Ga2O", "space_group": "I4/mmm", "property": "optical response and colour of a metal", "method": {"name": "r²SCAN", "program": "dft", "known_error": "In our tests on 21 metals, its reflectance near 633 nm missed the measured one by 4 percentage points in the median, but by 19 to 28 in copper, TiN and AuAl₂, and in an earlier test by 38 in VN."}, "notes": ["The spectrum is that of independent particles, without local fields or spin–orbit coupling. The free electrons' damping isn't calculated, but taken as 0.1 eV. The transitions between bands are smeared by 0.1 eV, and their lifetimes, which would smooth peaks and dips, are left out.", "A reflectance is a flat surface's at normal incidence, and the colour is that of its mirror reflection in daylight. They and ε are means over polarisations. The film is free-standing and has that mean ε, and the sunlight is AM1.5G. The sphere is far smaller than the wavelength, and a value for a range is a mean over photon energy. The dip is the lowest clear local minimum from 390 to 750 nm, and its place is only rough.", "The lowest plasmon is taken as the first energy at which ε₁ rises through zero with an ε₂ under 2, or under 5 if that zero is sharp. The strongest peak of energy loss can lie far higher. Over 8 eV ε₁ often grazes zero, so the plasmon can be many eV wide, and another zero could have counted. Its energy hasn't been tested against measurement."], "structure": {"cell": {"a": 4.533, "c": 15.716}, "sites": [["Y", "4c", 0, 0.5, 0], ["Y", "4e", 0, 0, 0.1748], ["Ga", "4e", 0, 0, 0.3645], ["O", "2a", 0, 0, 0]], "relaxed_in": "r²SCAN", "starting_structure": "a calculated one from the Alexandria database"}, "values": {"unscreened_plasma_energy_of_free_electrons_eV": 1.63, "least_unscreened_plasma_energy_over_polarisations_eV": 1.46, "polarisation_of_plasmon_and_onset": "along c", "lowest_plasmon_eV": 12.87, "interband_onset_eV": null, "reflectance_percent": {"450 nm": 42, "550 nm": 47, "633 nm": 48, "650 nm": 48}, "permittivity_at_633_nm": {"ε1": 0.19, "ε2": 15}, "dip_in_reflectance": {"wavelength_nm": 480, "reflectance_percent": 41}, "interband_ε2": {"0.5 eV": 23, "0.75 eV": 33, "1 eV": 34, "1.25 eV": 32, "1.5 eV": 27, "2 eV": 15, "3 eV": 8.3, "5 eV": 6.4}, "colour_CIELAB": {"L*": 74, "a*": 2, "b*": 5, "C*": 5}, "sunlight_absorbed_by_an_opaque_piece_percent": 48, "daylight_through_a_10_nm_film_percent": 35, "width_of_hyperbolic_range_eV": 0.0, "absorption_of_a_small_sphere_in_water_um2_per_um3": {"400 to 700 nm": 22, "700 to 1350 nm": 5.6}, "mean_interband_ε2_from_800_to_2500_nm": 31}, "ground_state": {"method": "r²SCAN", "program": "dft", "energy_above_hull_meV_per_atom": 69, "magnetic_order": "none"}, "notes_on_the_results": {"notes": ["The free electrons' plasma energy is 1.63 eV (1.5 across c and 1.9 along c). The plasmon is given for light polarised along c, where the crystal conducts best. That polarisation's ε₁ first rises through zero at 0.38 eV, but with an ε₂ of 33 that is too damped to count as a plasmon. The lowest zero that is sharp, or has little loss, is the plasmon at 12.87 eV.", "Up to 8 eV, the mean ε₂ of the transitions between bands has local peaks of 38 at 0.9 eV, 10 at 3.7 eV and 7.4 at 6.0 eV. For light polarised along c, the ε₂ of the transitions between bands is already over 1 at 0.3 eV, the lowest energy that is looked at, so no onset is given. A clear window, in which it stays under 1 just above the plasmon, is looked for only where the plasmon lies under 5 eV.", "At 633 nm, by axis, ε is −0.26 + 14i across c and 1.1 + 16i along c.", "Between 0.5 and 5 eV, a small sphere of it in water absorbs with its most prominent peak at 3.08 eV, where its cross-section for each volume is 40 μm² per μm³ and ε is −0.89 + 7.3i for the polarisation that absorbs most. By 5 eV that cross-section has risen further, to 67. The sphere's plasmon needs ε₁ near −3.5 and a small ε₂.", "From 4.85 eV to 5.95 eV, ε₁ is negative for one polarisation and positive for another, and that is the widest of several such stretches. But to count as hyperbolic it has to be larger in size than ε₂ in both, and no such range is 0.05 eV wide. Within that stretch it comes nearest at 4.96 eV, where ε is −1.7 + 6.9i across c and 1.9 + 6.3i along c."]}, "run_times": {"this_property": ["r²SCAN single point with independent-particle optics (7 atoms, 400 k-points, 200-point k-mesh for the optics, 105 bands, k·p interpolation between the k-points): 57 s on 4 vCPUs (AMD EPYC)."]}}